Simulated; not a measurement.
{"film": "amorphous In–Zn oxide (In:Zn = 1:1)", "defect": "one H in an oxygen vacancy", "method": "Plane-wave PAW DFT in VASP 6.6.1, with the potentials In_d, Ga_d_GW, Zn, O and H, at 450 eV, in a periodic amorphous cell of about 72 metal atoms, made self-consistent at the one k-point (¼, ¼, ¼). Each run begins with a rough one in PBEsol, which in a charged cell gives a BRMIX warning, as it starts from neutral atoms. Every run is a single point at a structure that r²SCAN relaxed in our DFT code, in a cell that a learned potential had quenched. A defect's structure is a minimum from a search about one site. It needn't be the lowest there, nor its charge the stable one. The cell has one defect for about 100 O, and a uniform background cancels any charge. Its O are matched to the perfect film's by the least movement, which also names any vacant site, and a distance from the defect is from the nearest of that site and its H. r²SCAN and LAK are meta-GGAs, and HSE06 is a screened hybrid. A quadrupole coupling, as NMR sees it, is C_Q = eQV_zz/h, where V_zz is the largest principal value in size of the electric field gradient at the nucleus, with the atoms at rest and no spin. η is that tensor's asymmetry, from 0 to 1, and near 1 the sign of C_Q means little. Q is 2.85783 for ²H, −25.58 for ¹⁷O, 772 for ¹¹⁵In, 107 for ⁷¹Ga and 122 for ⁶⁷Zn, in mb (Pyykkö, Mol. Phys. 116, 1328, 2018), the last good to 8%. The cores are frozen, so their polarisation is left out. The atoms described are any H, any hydroxyl's O, the nearest metal to any H on metal and, where electrons are trapped, the nearby metal or pair of metals whose spheres gain most s electrons in r²SCAN. Beside an H, those must also match the metals that hold the electrons in our DFT code. If that leaves no O or no metal, the most changed one is added, which is that within 4 Å whose 1s level the defect moves most, up or down. In, Ga and Zn count as bonded to O within 2.65, 2.35 and 2.5 Å, and to H within 2.45, 2.2 and 2.25, and H to O within 1.3.", "film's_making": "The film is modelled by 7 cubic, periodic and stoichiometric cells of 162 atoms, with no surface and no hydrogen of their own. A learned potential cooled each from a melt, at 10 K/ps from 1,900 to 700 K, at no pressure. 5 more of this film's cells were dropped for beginning to crystallise. r²SCAN relaxed the cells to zero pressure, though a cube keeps a shear stress of about 1 GPa, and aged them: it put a vacancy (neutral, and +2) or a proton at each O, or a hydride beside each metal atom, relaxed, undid that and relaxed again, and kept any form that was over 0.04 eV lower with no O–O or metal–metal bond. A wider search can still find lower ones. A sputtered or ALD film isn't made so, and its structure may differ.", "known_errors": "Against PySCF's r²SCAN with all electrons in 11 small molecules, the gradients at In, Ga and Zn were on average 10 to 12% too small with the usual potentials, and 2 to 4% with semicore ones, which free the next s and p shells. With either they were about 4% too small at O, and 3% too large at H. In four cells of amorphous InGaZnO₄, semicore potentials raised In's by 10%, Ga's by 9% and Zn's by 4%. No value here is corrected for that. In five defects' cells with the usual potentials, a cutoff of 600 eV or four k-points moved an element's in r²SCAN by under 1% on average. No larger cell was tried, and no second code has repeated a film.", "lab_check": "Against seven measured couplings of Zn, Ga and O in crystalline oxides and hydroxides, r²SCAN's median miss was 20%, which misses our bar of 15%, LAK's 20% and HSE06's 18%. r²SCAN's were 20 to 26% too small at three Ga, 43% at the one Zn, and up to 17% too large at three O. With semicore potentials, which we tried afterwards, its median miss was 18%. We found none at In or H, or in a film.", "series": "Quadrupole couplings: single H atoms in oxygen vacancies in amorphous In–Zn oxide (In:Zn = 1:1)", "cell": {"name": "cell 7, site 147", "atoms_with_no_defect": "In36 Zn36 O90", "side_Å": 12.81, "film's_density_g/cm³": 6.32}, "charge": "+1", "hydrogen_is": "H on metal", "metals_about_the_vacant_site_in_the_perfect_film": "InZn2", "atoms_within_4_Å_of_the_defect_or_described_below,_by_their_numbers_in_this_cell,_xyz_in_Å": "the vacant site: 0.20 0.09 0.05; H 161: 0.00 0.00 0.00; Zn 37: 0.63 -1.36 -0.76; Zn 52: -1.57 0.72 -0.11; In 2: 1.95 1.04 0.99; O 102: 0.62 1.71 2.46; O 103: 2.34 -1.95 0.03; O 127: 1.45 -0.78 2.58; O 73: -1.34 2.47 -1.01; O 141: -0.58 -2.70 -1.43; O 110: -2.81 0.13 -1.50; O 106: 1.99 2.81 -0.18; O 81: 1.51 -1.44 -2.55; Zn 54: -0.24 -1.72 2.82; O 129: -2.70 1.48 1.27; Zn 65: -2.33 -1.70 -1.75; O 116: 3.52 0.50 -0.59; Zn 56: -1.37 1.55 2.77; Zn 60: -1.78 1.53 -2.71; Zn 50: 0.13 3.68 -0.42; O 132: -1.46 -0.30 3.31; Zn 64: 3.27 -1.14 -1.57; Zn 38: 0.94 0.03 -3.62; Zn 71: 3.00 1.97 -1.78; O 79: 1.62 1.79 -3.10; O 104: -1.14 -3.26 1.85", "nuclei": [{"nucleus": "²H of atom 161", "is": "an H on metal", "neighbours_(and_how_many_O_each_metal_has)": "Zn at 1.68 Å (3 O), Zn at 1.73 Å (3 O), In at 2.42 Å (5 O); nearest O at 2.99 and 3.04 Å", "C_Q_MHz": {"r²SCAN": 0.057, "LAK": 0.058, "HSE06": 0.059}, "η": {"r²SCAN": 0.55, "LAK": 0.56, "HSE06": 0.55}}, {"nucleus": "¹⁷O of atom 127", "is": "the most changed O within 4 Å", "neighbours_(and_how_many_O_each_metal_has)": "Zn at 1.95 Å (4 O), Zn at 1.97 Å (4 O), In at 2.09 Å (6 O), In at 2.47 Å (5 O)", "from_the_defect_Å": 2.95, "in_the_perfect_film": "Zn at 1.92 Å (4 O), Zn at 1.92 Å (4 O), In at 2.07 Å (6 O)", "moved_from_there_Å": 0.33, "in_the_perfect_film_in_r²SCAN": {"C_Q_MHz": 4.35, "η": 0.38}, "C_Q_MHz": {"r²SCAN": 2.28, "LAK": 2.18, "HSE06": 2.32}, "η": {"r²SCAN": 0.8, "LAK": 0.72, "HSE06": 0.92}}, {"nucleus": "⁶⁷Zn of atom 37", "is": "the nearest metal to an H on metal", "neighbours": "O at 1.93, 1.97 and 2.00 Å; H at 1.68 Å; nearest metal Zn at 2.77 Å", "from_the_defect_Å": 1.68, "in_the_perfect_film": "O at 1.86, 1.93, 2.00 and 2.02 Å; nearest metal Zn at 2.75 Å", "moved_from_there_Å": 0.14, "in_the_perfect_film_in_r²SCAN": {"C_Q_MHz": 25.6, "η": 0.77}, "C_Q_MHz": {"r²SCAN": 16.6, "LAK": 17.1, "HSE06": 17.3}, "η": {"r²SCAN": 0.55, "LAK": 0.52, "HSE06": 0.52}}], "other_atoms_within_4_Å": {"columns": "the atom (and its neighbours), its distance from the defect in Å, C_Q in MHz in the perfect film in r²SCAN, the same here in r²SCAN, LAK and HSE06, and η here in r²SCAN", "rows": ["Zn 52 (3 O and 1 H, was 4 O) 1.73 -19.6 -8.8 -8.9 -9.1 0.83", "In 2 (5 O and 1 H, was 5 O) 2.21 -182 316 313 336 0.11", "O 102 (InZn3) 2.93 -1.01 -2.04 -1.92 -2.19 0.74", "O 103 (In2Zn2) 2.95 -1.03 -1.44 -1.39 1.44 0.88", "O 73 (InZn3) 2.99 2.60 -2.19 -2.10 -2.18 0.50", "O 141 (In2Zn2) 3.11 0.96 1.24 1.28 1.25 0.58", "O 110 (Zn4) 3.19 -2.15 -2.41 -2.30 -2.47 0.81", "O 106 (In2Zn2) 3.27 -1.08 -1.68 -1.62 -1.84 0.82", "O 81 (InZn3) 3.28 -2.66 -2.57 -2.52 -2.68 0.44", "Zn 54 (4 O) 3.31 20.4 16.4 16.8 16.9 0.37", "O 129 (InZn3) 3.32 2.19 -2.26 -2.23 -2.34 0.94", "Zn 65 (4 O) 3.37 25.0 25.2 25.5 25.6 0.60", "O 116 (In2Zn2) 3.41 2.55 2.34 2.33 2.40 0.25", "Zn 56 (4 O) 3.45 27.7 26.0 26.4 26.3 0.71", "Zn 60 (4 O) 3.58 -22.4 23.1 23.6 23.6 0.88", "Zn 50 (4 O) 3.63 -15.5 -14.9 -15.2 -15.4 0.27", "O 132 (InZn2) 3.64 4.82 4.66 4.31 4.93 0.20", "Zn 64 (4 O) 3.68 26.2 25.1 25.6 25.5 0.76", "Zn 38 (4 O) 3.74 24.7 21.6 22.0 22.2 0.69", "Zn 71 (4 O) 3.84 21.6 23.9 24.2 24.2 0.31", "O 79 (InZn2) 3.85 5.27 5.24 4.86 5.46 0.66", "O 104 (In2Zn2) 3.91 -2.71 -2.63 -2.43 -2.76 0.69"]}, "run_times": ["r²SCAN ground state, with core levels and field gradients, in VASP, 2 runs (162 atoms): 745 to 746 s each on 16 vCPUs (AMD EPYC).", "LAK ground state, with core levels and field gradients, in VASP (162 atoms): 528 s on 16 vCPUs (Intel Xeon).", "HSE06 ground state, with core levels and field gradients, in VASP (162 atoms): 3,317 s on 16 vCPUs (AMD EPYC)."]}